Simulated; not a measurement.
{"formula": "Rh4Ga3Ge", "space_group": "P4/mmm", "property": "Bader charges", "method": {"name": "r²SCAN, with Bader's analysis of the density", "program": "our DFT code", "known_error": "In our tests on over 100 crystals, our DFT code's and VASP's mean charges of an element differed by 0.01 e in the median, and by about 0.3 e at most, in perchlorates, where our DFT code's match a calculation with all the electrons."}, "notes": ["Sites are numbered by element in the order of the structure's list, and are given only where an element's atoms differ by 0.05 e or more.", "A Bader charge is not an oxidation state: in a salt it's usually smaller, and in an alloy it also counts how the atoms share the space.", "Our own script averages the atoms' charges, and gives any maximum of the density on a bond between two like atoms of a non-metal or metalloid to those atoms.", "Electrons between the atoms, as in an electride, count as an atom's unless the density has a maximum there."], "structure": {"cell": {"a": 4.138, "c": 6.404}, "sites": [["Rh", "4i", 0, 0.5, 0.2528], ["Ga", "1a", 0, 0, 0], ["Ga", "1b", 0, 0, 0.5], ["Ga", "1c", 0.5, 0.5, 0], ["Ge", "1d", 0.5, 0.5, 0.5]], "relaxed_in": "r²SCAN", "starting_structure": "a calculated one from the Alexandria database"}, "values": {"mean_charges_e": {"Rh": -0.59, "Ga": 0.64, "Ge": 0.42}, "charges_of_unlike_sites_e": {"Ga1": 0.63, "Ga2": 0.69, "Ga3": 0.62}, "mean_basin_volumes_Å3": {"Rh": 16.0, "Ga": 11.0, "Ge": 12.4}}, "ground_state": {"method": "r²SCAN", "program": "our DFT code", "energy_above_hull_meV_per_atom": 77, "magnetic_order": "none"}, "run_times": {"this_property": ["Our DFT code, r²SCAN single point with Bader charges (8 atoms, 810 k-points): 26 s on 4 vCPUs (Intel Xeon)."]}}